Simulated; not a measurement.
{"formula": "La5O2NS4", "space_group": "C2/m", "property": "point defect", "of": {"defect": "O on N's site"}, "method": {"name": "r²SCAN supercell at one k-point, searched from several starting structures in PBEsol, relaxed in VASP, given its energies by single points in our DFT code, corrected for its size, and set against HSE06's band edges", "program": "VASP 6.6.1 for the supercells' structures, with our DFT code for their energies, our DFT code for the band edges and the permittivity, and pydefect 0.10.1 for the correction", "known_error": "This sort of defect wasn't checked systematically, but donors' levels deeper than 0.1 eV were 0.4 eV from measured ones on average, and anion vacancies' 0.6 eV; formation energies were 0.5 eV off for Schottky and Frenkel pairs, nearly all in halides, and a like calculation of neutral oxygen vacancies was 0.8 eV off. All those tests but the oxygen vacancies' had VASP's energies for the supercells, and not our DFT code's. The cells weren't relaxed again in our DFT code, which would usually change the energies only slightly."}, "notes": ["Charges from +1 to −1 were calculated, in a supercell of 72 atoms whose images lie 10.0 Å apart. There, at one mean-value k-point, away from Γ, VASP relaxed eight defect structures with PBEsol, and then, with r²SCAN, the best at each charge that the defect held. A relaxation stops, often at its first step in the second functional, once it is predicted to gain under 4 meV more in the first or 8 meV in the second, and that gain is counted. One that runs out of steps may have up to 50 meV left. The size correction (after Kumagai and Oba) uses a static permittivity of 19 to 21 by axis.", "The remaining notes are on the crystal's structure and ground state.", "The gap in r²SCAN is typically 20 to 30% too narrow, by our tests."], "caution": "Some of these results are doubtful; see the notes after them.", "structure": {"cell": {"a": 15.784, "b": 4.097, "c": 16.79, "beta": 101.04}, "sites": [["La", "4i", 0.0165, 0, 0.1673], ["La", "4i", 0.0778, 0, 0.5933], ["La", "4i", 0.2667, 0, 0.2064], ["La", "4i", 0.3592, 0, 0.5859], ["La", "4i", 0.3756, 0, 0.9755], ["O", "4i", 0.1379, 0, 0.0964], ["O", "4i", 0.4966, 0, 0.0857], ["N", "4i", 0.0728, 0, 0.4504], ["S", "4i", 0.1785, 0, 0.9005], ["S", "4i", 0.2869, 0, 0.4058], ["S", "4i", 0.3424, 0, 0.7567], ["S", "4i", 0.453, 0, 0.2836]], "relaxed_in": "r²SCAN", "starting_structure": "a calculated one from the Materials Project"}, "values": {"host_band_gap_eV": 2.27, "stable_charges": [1, 0], "further_charges_may_be_stable": true, "transition_levels": [{"charges": "+1/0", "above_valence_band_eV": 2.23, "below_conduction_band_eV": 0.05, "kind": "probably a shallow donor"}], "formation_energy_with_fermi_level_at_valence_band_top_eV": {"+1": -1.93, "0": 0.3}, "formation_energy_with_fermi_level_in_mid_gap_eV": -0.79, "growth_for_these_energies": {"favours_the_defect": "most", "chemical_potentials_from_elements_at_0_K_eV": {"O": -5.24, "N": -1.79}, "in_equilibrium_with": ["solid La₂O₂S from the Materials Project", "solid LaS from the Materials Project", "solid La₂OS₂ from the Materials Project"]}, "opposite_growth": {"chemical_potentials_from_elements_at_0_K_eV": {"O": -4.86, "N": -1.03}, "in_equilibrium_with": ["N₂ gas at 1000 K and 1 bar", "solid La₃NS₃ from the Materials Project", "solid La₄N₂S₃ from the Materials Project"], "adds_to_formation_energy_eV": 0.38}, "unpaired_electrons": {"+1": 0, "0": 1}}, "ground_state": {"method": "r²SCAN", "program": "our DFT code", "energy_above_hull_meV_per_atom": 3, "magnetic_order": "none"}, "notes_on_the_results": {"notes": ["Aligned by the mean electrostatic potential, HSE06's valence-band top lies 0.40 eV below r²SCAN's, and its conduction-band bottom 0.16 eV above r²SCAN's, whose gap is 1.71 eV with the supercell's settings. Unless it is said below, a deep level stays put while those edges move, so its depth changes by that edge's shift.", "The formation energies and levels are from single points in our DFT code with r²SCAN, at the same k-point, on the structures that VASP relaxed: the perfect cell's and the defect's at charges of +1, 0 and −1. The elements' energies are our DFT code's too, as the chemical potentials are. The structures, the spins and the orbitals that decide which states count are VASP's. So are r²SCAN's own gap and band edges above.", "At a charge of 0 the electron has a wide orbital made of the band's own states, so that electron's energy is counted from the conduction-band bottom, and moves with it from r²SCAN to HSE06.", "At a charge of +1, it has 4 La at 2.38 to 2.51 Å, where N had 4 La at 2.35 to 2.44 Å. At a charge of 0, with one unpaired electron, it has 4 La at 2.37 to 2.51 Å, where N had 4 La at 2.35 to 2.44 Å.", "These energies put the crystal 3 meV per atom above its competing phases of other formulas, which is within the functional's error, so it is taken as level with them, which narrows the chemical potentials' range or fixes them.", "Much of the conduction-band bottom lies on La, whose 4f levels r²SCAN misplaces, so the defect's levels are less sure than usual. At a charge of −1 each of the search's usual starting structures that settled in PBEsol left the extra electrons in its conduction band, which lies too low, or just below it, in an orbital that reaches far from the defect. In the perfect supercell, the best of nine other k-points puts the lowest empty level 0.17 eV higher than the usual one does. So four distorted starting structures were relaxed again at that k-point, whose total energies can't be set against the usual one's. None gave a settled structure with those electrons localised below the usual k-point's conduction band. A DX centre isn't ruled out.", "With the Fermi level at the valence-band top, the formation energy is 2.67 eV at a charge of −1. By these runs that charge is never stable, and in a larger cell the defect may not keep it.", "N₂ and O₂ are taken as no richer than at 1000 K and 1 bar, and all else is at 0 K. With the Fermi level less than 1.93 eV above the valence-band top its energy is below zero, so it would form until it had pushed the Fermi level back.", "The level (+1/0) is probably shallow, since nearly all of its depth is the correction for the cell's size. Only the nearest neighbours are listed, so longer bonds may be left out."]}, "run_times": {"this_property": ["Our DFT code, r²SCAN single point, 5 runs: from 19 s (24 atoms, 24 k-points) to 3.8 min (72 atoms, 1 k-point, spin-polarised) on 4 vCPUs (Intel Xeon), summing to 8.0 min.", "Our DFT code, HSE06 single point with band energies (24 atoms, 24 k-points, bands at 3 k-points): 4.4 min on 32 vCPUs (Intel Xeon).", "Our DFT code, r²SCAN single point with band energies (24 atoms, 40 k-points, bands at 4 k-points): 13 s on 16 vCPUs (Intel Xeon).", "Our DFT code, r²SCAN DFPT Γ-point phonons, permittivity and Born charges with their ground state (24 atoms, 40 k-points, 160-point k-mesh for the field's response in a reduced basis): 66 min on 16 vCPUs (AMD EPYC).", "pydefect, finite-size charge corrections, 8 runs: 1 to 3 s each on 4 vCPUs, summing to 13 s.", "Its runs, timed or not, include those on the perfect crystal, and any on an element, but not those behind its hull of competing phases."]}}